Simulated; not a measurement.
{"formula": "Zn2Cr2O7", "space_group": "C2/c", "property": "magnetic moments under pressure", "method": {"name": "r²SCAN+U (U = 1 eV on Cr), from cells of slightly less and more volume with the shape and atoms relaxed, at 0 K", "program": "dft", "known_error": "In our tests of r²SCAN on three strongly magnetic metals, the net moment's fall with pressure was within 12% of the measured one in two of them, but three times too small in YFe₂, and in 29 crystals whose d ln m/d ln V was 1 or more, another meta-GGA found no magnetic order in half, and typically differed by a factor of two in the rest."}, "notes": ["The remaining notes are on the crystal's structure and ground state.", "r²SCAN+U can choose the wrong magnetic order, or give one to a crystal that really has none."], "caution": "The crystal's structure or ground state is in some doubt; see the notes after the results.", "structure": {"cell": {"a": 7.151, "b": 8.328, "c": 9.899, "beta": 109.38}, "sites": [["Zn", "8f", 0.044, 0.1786, 0.484], ["Cr", "8f", 0.2079, 0.5026, 0.7041], ["O", "4e", 0, 0.5419, 0.25], ["O", "8f", 0.0989, 0.0143, 0.6382], ["O", "8f", 0.1669, 0.3311, 0.1091], ["O", "8f", 0.2382, 0.3431, 0.6049]], "relaxed_in": "r²SCAN+U (U = 1 eV on Cr)", "starting_structure": "a calculated one from the Alexandria database"}, "values": {"log_moment_slope_with_log_volume": -0.25, "hydrostatic_bulk_modulus_GPa": 37.6}, "ground_state": {"method": "r²SCAN+U", "program": "dft", "energy_above_hull_meV_per_atom": 108, "magnetic_order": "ferromagnetic"}, "notes_on_the_results": {"notes": ["With 2% less and more volume (steps of 0.02 in ln V), and the shape and atoms relaxed, in the same magnetic order, the pressure changes by +0.73 and −0.78 GPa, which is a bulk modulus of 37.6 GPa. Each 1% of volume changes a by 0.99%, b by 0.02% and c by 0.20%, and the angles too.", "The integral of the spin density's size, which is 0.25 μB per atom, changes by +0.52% when squeezed and by −0.47% when stretched, so d ln m/d ln V is −0.25. The net moment doesn't change.", "The remaining notes are on the crystal's structure and ground state.", "The crystal comes out as a metal with its U, which suits insulators: a U favours moments, and an order of charges or orbitals that would open a gap can be missed."]}, "run_times": {"this_property": ["r²SCAN+U relaxation in a fixed cell, 9 runs (22 atoms, 324 k-points, spin-polarised): from 64 s (2 steps) to 2.4 min (5 steps) on 16 vCPUs, summing to 16 min."]}}